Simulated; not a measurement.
{"formula": "TiNb2AuN", "space_group": "P4/mmm", "property": "optical response and colour of a metal", "method": {"name": "r²SCAN", "program": "dft", "known_error": "In our tests on 21 metals, its reflectance near 633 nm missed the measured one by 4 percentage points in the median, but by 19 to 28 in copper, TiN and AuAl₂, and in an earlier test by 38 in VN."}, "notes": ["The spectrum is that of independent particles, without local fields or spin–orbit coupling. The free electrons' damping isn't calculated, but taken as 0.1 eV. The transitions between bands are smeared by 0.1 eV, and their lifetimes, which would smooth peaks and dips, are left out.", "A reflectance is a flat surface's at normal incidence, and the colour is that of its mirror reflection in daylight. They and ε are means over polarisations. The film is free-standing and has that mean ε, and the sunlight is AM1.5G. The sphere is far smaller than the wavelength, and a value for a range is a mean over photon energy.", "r²SCAN puts the filled d bands of Au too high, so any transitions from them begin too low, in a true metal by some tenths of an eV. These are the figures of the magnetic order that is given, and can change much with that order. The plasma energy and colour can be far off if the moments are false.", "The lowest plasmon is taken as the first energy at which ε₁ rises through zero with an ε₂ under 2, or under 5 if that zero is sharp. The strongest peak of energy loss can lie far higher. Over 8 eV ε₁ often grazes zero, so the plasmon can be many eV wide, and another zero could have counted. Its energy hasn't been tested against measurement."], "caution": "The crystal's structure or ground state is in some doubt; see the notes after the results.", "structure": {"cell": {"a": 4.232, "c": 4.148}, "sites": [["Ti", "1a", 0, 0, 0], ["Nb", "2e", 0, 0.5, 0.5], ["Au", "1c", 0.5, 0.5, 0], ["N", "1b", 0, 0, 0.5]], "relaxed_in": "r²SCAN", "starting_structure": "a calculated one from the Alexandria database"}, "values": {"unscreened_plasma_energy_of_free_electrons_eV": 2.83, "least_unscreened_plasma_energy_over_polarisations_eV": 2.62, "polarisation_of_plasmon_and_onset": "across c", "lowest_plasmon_eV": 13.41, "interband_onset_eV": null, "reflectance_percent": {"450 nm": 56, "550 nm": 57, "633 nm": 57, "650 nm": 57}, "permittivity_at_633_nm": {"ε1": 2.7, "ε2": 27}, "interband_ε2": {"0.5 eV": 55, "0.75 eV": 51, "1 eV": 43, "1.25 eV": 37, "1.5 eV": 29, "2 eV": 27, "3 eV": 14, "5 eV": 7.0}, "colour_CIELAB": {"L*": 80, "a*": 0, "b*": 1, "C*": 1}, "sunlight_absorbed_by_an_opaque_piece_percent": 41, "daylight_through_a_10_nm_film_percent": 18, "width_of_hyperbolic_range_eV": 0.0, "absorption_of_a_small_sphere_in_water_um2_per_um3": {"400 to 700 nm": 13, "700 to 1350 nm": 4.1}, "mean_interband_ε2_from_800_to_2500_nm": 43}, "ground_state": {"method": "r²SCAN", "program": "dft", "energy_above_hull_meV_per_atom": 105, "magnetic_order": "antiferromagnetic"}, "notes_on_the_results": {"notes": ["The free electrons' plasma energy is 2.83 eV (2.9 across c and 2.6 along c). The plasmon is given for light polarised across c, where the crystal conducts best. That polarisation's ε₁ first rises through zero at 0.31 eV, but with an ε₂ of 78 that is too damped to count as a plasmon. The lowest zero that is sharp, or has little loss, is the plasmon at 13.41 eV.", "Up to 8 eV, the mean ε₂ of the transitions between bands has local peaks of 11 at 4.1 eV and 11 at 6.5 eV. For light polarised across c, the ε₂ of the transitions between bands is already over 1 at 0.3 eV, the lowest energy that is looked at, so no onset is given. A clear window, in which it stays under 1 just above the plasmon, is looked for only where the plasmon lies under 5 eV.", "Between 0.5 and 5 eV, a small sphere of it in water absorbs with its most prominent peak at 4.76 eV, where its cross-section for each volume is 57 μm² per μm³ and ε is 0.05 + 6.4i for the polarisation that absorbs most. The sphere's plasmon needs ε₁ near −3.5 and a small ε₂.", "From 4.08 eV to 4.75 eV, ε₁ is negative for one polarisation and positive for another, and that is the widest of several such stretches. But to count as hyperbolic it has to be larger in size than ε₂ in both, and no such range is 0.05 eV wide. Within that stretch it comes nearest at 4.23 eV, where ε is −2.4 + 11i across c and 1.9 + 9.4i along c.", "The remaining notes are on the crystal's structure and ground state.", "Only some starts reach its moments, and DFT often gives such a metal moments that the real one lacks, so this one's may not be real."]}, "run_times": {"this_property": ["r²SCAN single point with independent-particle optics (10 atoms, 576 k-points, 288-point k-mesh for the optics, 141 bands, k·p interpolation between the k-points, spin-polarised): 4.0 min on 4 vCPUs (Intel Xeon)."]}}